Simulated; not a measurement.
{"formula": "Ba3Zr2O7", "space_group": "I4/mmm", "property": "point defect", "of": {"defect": "K on Ba's site", "site": ["Ba", "4e", 0, 0, 0.186]}, "method": {"name": "DD-RSH-CAM supercell at one k-point, with the atoms held where r²SCAN left them after a search in PBEsol, and corrected for its size", "program": "VASP 6.6.1, with our DFT code for the band gap and the permittivities, and pydefect 0.10.1 for the correction", "known_error": "Four deep acceptors' levels were 0.4 to 1.2 eV deeper than measured."}, "notes": ["Charges from +1 to −1 were calculated, in a supercell of 108 atoms whose images lie 12.6 Å apart. There, at one mean-value k-point, away from Γ, VASP relaxed eleven defect structures with PBEsol, and then, with r²SCAN, the best at each charge that the defect held. A relaxation stops, often at its first step in the second functional, once it is predicted to gain under 4 meV more in the first or 8 meV in the second, and that gain is counted. One that runs out of steps may have up to 50 meV left. The size correction (after Kumagai and Oba) uses a static permittivity of 24 to 45 by axis. Of two sites it is on the one that is lowest at a charge of −1, by 0.23 eV in PBEsol. Its other charges were started only there, and on another site its levels may differ.", "VASP then ran DD-RSH-CAM on three of the defect's structures and on the perfect cell, with the atoms held. Those are the states that were stable in r²SCAN or might become so, and the hybrid hasn't tested any other charge. The valence-band top is the perfect cell's highest level, moved by r²SCAN's step from its k-point to the true top, and the gap of 5.9 eV is DD-RSH-CAM's by our DFT code. DD-RSH-CAM's share of exact exchange falls from 100% at short range to 23% at long range, which is the inverse of the crystal's electronic permittivity, and is half way between at 0.3 Å. Where a band edge is made of d levels whose shell isn't full, DD-RSH-CAM's gap can be far too wide: by 1 to 3 eV in the monoxides from MnO to NiO (Liu et al., 2020, J. Phys.: Condens. Matter 32, 015502). In our tests it is 0.7 eV too wide in TiO₂, whose shell is empty, and in LiCoO₂, whose cobalt has no moment, it is 6.5 eV where HSE06 gives 4.2.", "This K has no valence electron left to give once the defect's charge is −1, so at +1 the further holes are on the host's atoms. Only the nearest neighbours are listed, so longer bonds may be left out.", "The remaining notes are on the crystal's structure and ground state.", "The gap in r²SCAN is typically 20 to 30% too narrow, by our tests."], "caution": "Some of these results are doubtful; see the notes after them.", "structure": {"cell": {"a": 4.204, "c": 21.853}, "sites": [["Ba", "2a", 0, 0, 0], ["Ba", "4e", 0, 0, 0.186], ["Zr", "4e", 0, 0, 0.4027], ["O", "2b", 0, 0, 0.5], ["O", "4e", 0, 0, 0.307], ["O", "8g", 0, 0.5, 0.0962]], "relaxed_in": "r²SCAN", "starting_structure": "a calculated one from the Materials Project"}, "values": {"host_band_gap_eV": 5.93, "stable_charges": [1, 0, -1], "transition_levels": [{"charges": "+1/0", "above_valence_band_eV": 1.52, "below_conduction_band_eV": 4.41}, {"charges": "0/-1", "above_valence_band_eV": 1.68, "below_conduction_band_eV": 4.25}]}, "ground_state": {"method": "r²SCAN", "program": "our DFT code", "energy_above_hull_meV_per_atom": 0, "magnetic_order": "none"}, "notes_on_the_results": {"notes": ["As the Fermi level rises through the gap, the defect's charge goes from +1 to 0, then −1. (+1/0) lies 1.52 eV above the valence-band top and 4.41 eV below the conduction-band bottom. (0/−1) lies 1.68 eV above the valence-band top and 4.25 eV below the conduction-band bottom.", "Counting from the valence-band top, the study from r²SCAN's energies, in HSE06's gap of 4.7 eV, has (+1/0) unsettled at 0.44 eV; (0/−1) at 0.80 eV. That puts (0/−1) 3.88 eV below HSE06's conduction-band bottom. That study's energy at a charge of 0 isn't plain r²SCAN's, whose self-interaction tends to spread a carrier. The trapped hole's energy is taken from its orbital, as calculated in the same structure without that carrier.", "At a charge of −1, it has 9 O at 2.68 to 3.10 Å, where Ba had 9 O at 2.64 to 2.98 Å. At a charge of 0, with one unpaired electron and 85% of the atoms' spin on one O, it has 9 O at 2.68 to 3.10 Å, where Ba had 9 O at 2.64 to 2.98 Å. At a charge of +1, it has 9 O at 2.86 to 3.15 Å and 2 Zr at 3.49 Å, where Ba had 9 O at 2.64 to 2.98 Å and 2 Zr at 3.55 Å, and one O atom has moved 1.1 Å off its site, and two O have formed a bond of 1.52 Å.", "At a charge of +1, DD-RSH-CAM leaves a force of 1.1 eV/Å, net of any in the perfect cell, on an atom, so that state might gain up to some tenths of an eV by relaxing. With self-interaction taken out, the study in r²SCAN traps a hole 0.80 eV from the valence-band top, at a charge of 0. Methods can differ by half an eV or more on such a carrier, even on one structure.", "The charge 0 is stable by only 0.08 eV, which is within this method's error, so it may not be stable at all. In the study in r²SCAN, the last hole at a charge of +1 is bound hardly more deeply, if at all, than one that traps itself in the perfect crystal, which gains 0.53 eV with its self-interaction avoided. So it may belong or pass to the host, and that charge may not be stable."]}, "run_times": {"this_property": ["Our DFT code, r²SCAN DFPT permittivity and Born charges with their ground state (12 atoms, 64 k-points, further k-points of its own for the field's response): 14 s on 16 vCPUs (AMD EPYC).", "Our DFT code, RPA@r²SCAN dielectric matrix at one q-point with its ground state (12 atoms, 9 k-points, 805 empty bands, 150 eV screening cutoff): 15 s on 16 vCPUs (AMD EPYC).", "Our DFT code, DD-RSH-CAM single point (12 atoms, 25 k-points): 19 s on 16 vCPUs (AMD EPYC).", "Our DFT code, DD-RSH-CAM's screened stand-in single point with band energies (12 atoms, 25 k-points, bands at 5 k-points): 39 s on 16 vCPUs (AMD EPYC).", "Our DFT code, r²SCAN single point (12 atoms, 64 k-points): 7 s on 4 vCPUs (Intel Xeon 6975P-C).", "Our DFT code, HSE06 single point with band energies (12 atoms, 25 k-points, bands at 5 k-points): 49 s on 16 vCPUs (AMD EPYC).", "Our DFT code, r²SCAN single point with band energies (12 atoms, 147 k-points, bands at 4 k-points): 11 s on 4 vCPUs (AMD EPYC).", "Our DFT code, r²SCAN DFPT Γ-point phonons, permittivity and Born charges with their ground state (12 atoms, 64 k-points, further k-points of its own for the field's response): 58 s on 4 vCPUs (AMD EPYC).", "pydefect, finite-size charge corrections, 20 runs: 2 to 6 s each on 4 vCPUs, summing to 59 s.", "Its runs, timed or not, include those on the perfect crystal, and the semilocal search for the defect's structures."]}}